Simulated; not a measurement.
{"formula": "AlVO3", "space_group": "P-1", "property": "electric field gradients and quadrupole couplings", "method": {"name": "r²SCAN+U (U = 1 eV on V)", "program": "dft", "known_error": "In our tests on 74 crystals, none a known magnet or with a U, 83 quadrupole couplings lay typically 10% from the measured ones, but small ones can be far off, and in four salts with nearly degenerate d orbitals Fe's Mössbauer splittings were mostly 1.6 to 3 times too large."}, "notes": ["The gradients are for atoms at rest. Vzz is the tensor's principal value of largest size. A coupling is the size of eQVzz/h, for the isotope's tabulated quadrupole moment Q (Stone, IAEA, INDC(NDS)-0833, 2021). A site's number counts its element's sites in the structure's order.", "The gradients are those of the magnetic state, whose order, uneven filling of the orbitals or slight distortion can give a site a gradient or an asymmetry that the structure's symmetry forbids. Where it makes a site's atoms differ, the largest is given. An NQR line leaves out the hyperfine field of that order, which would split it.", "The remaining notes are on the crystal's structure and ground state.", "The crystal's structure is within 0.1 Å of space group R-3.", "In our tests on oxides, the gap in r²SCAN with a U missed measured ones by 0.5 eV on average, and was about as often too wide as too narrow.", "r²SCAN+U can choose the wrong magnetic order, or give one to a crystal that really has none.", "With a U, an order of the d orbitals can distort a crystal far more than it really does."], "caution": "The crystal's structure or ground state is in some doubt; see the notes after the results.", "structure": {"cell": {"a": 4.886, "b": 4.89, "c": 5.285, "alpha": 90.08, "beta": 116.94, "gamma": 119.83}, "sites": [["Al", "2i", 0.1996, 0.3505, 0.05], ["V", "2i", 0.2042, 0.8486, 0.5552], ["O", "2i", 0.0057, 0.058, 0.2398], ["O", "2i", 0.2865, 0.7311, 0.236], ["O", "2i", 0.3254, 0.5559, 0.763]], "relaxed_in": "r²SCAN+U (U = 1 eV on V)", "starting_structure": "a calculated one from the Materials Project"}, "values": {"sites": {"Al": {"Vzz_1e21_V_per_m2": 0.65, "asymmetry": 0.37, "Vzz_axis": "at 60° to its shortest bond (to O)", "isotope": "27Al", "quadrupole_coupling_size_MHz": 2.31, "highest_NQR_line_MHz": 0.676}, "V": {"Vzz_1e21_V_per_m2": 7.24, "asymmetry": 0.64, "isotope": "51V", "quadrupole_coupling_size_MHz": 9.1, "highest_NQR_line_MHz": 1.87}, "O1": {"Vzz_1e21_V_per_m2": -3.74, "asymmetry": 0.46, "isotope": "17O", "quadrupole_coupling_size_MHz": 2.32, "highest_NQR_line_MHz": 0.669}, "O2": {"Vzz_1e21_V_per_m2": -3.64, "asymmetry": 0.35, "isotope": "17O", "quadrupole_coupling_size_MHz": 2.25, "highest_NQR_line_MHz": 0.661}, "O3": {"Vzz_1e21_V_per_m2": -3.19, "asymmetry": 0.62, "isotope": "17O", "quadrupole_coupling_size_MHz": 1.98, "highest_NQR_line_MHz": 0.556}}}, "ground_state": {"method": "r²SCAN+U", "program": "dft", "energy_above_hull_meV_per_atom": 22, "magnetic_order": "antiferromagnetic", "kind_of_order_is_decided_in_this_method": false}, "notes_on_the_results": {"notes": ["By Löwdin's projections, Al's p orbital along the axis of Vzz holds 0.44 electrons, and the two across it 0.43 each on average. These counts move charge from anions to cations, so they compare only between sites with like neighbours, and to about 0.03 electron. So small an imbalance says little about the gradient.", "The remaining notes are on the crystal's structure and ground state.", "The crystal's relaxation began in space group R-3 with 10 atoms in the primitive cell, and didn't keep that symmetry.", "Learned potentials relaxed some other structures of this formula and put them higher, and DFT didn't calculate them, so one may still be lower.", "The magnetic order is undecided, since the states that were compared may fill their orbitals differently.", "The electrons with a U may settle in several states, and this is the lowest that a search found in this cell."]}, "run_times": {"this_property": ["r²SCAN+U single point with electric field gradients (20 atoms, 200 k-points, spin-polarised): 24 s on 16 vCPUs (AMD EPYC).", "r²SCAN+U single point (20 atoms, 200 k-points, spin-polarised): 23 s on 16 vCPUs (AMD EPYC).", "Together these used 13 vCPU-minutes."]}}